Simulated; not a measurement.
{"formula": "BiMgF6", "space_group": "R-3", "property": "band gap and magnetic moments under pressure", "method": {"name": "r²SCAN, from cells of slightly less and more volume with the shape and atoms relaxed, at 0 K", "program": "dft", "known_error": "In our tests of r²SCAN on nine mostly stiff crystals without moments, the gap's dE/d ln V was on average 1.0 eV from the measured one and its dE/dP 7 meV per GPa, though a soft crystal's error per GPa can be many times that, and those tests say nothing of a magnet's slopes."}, "notes": ["The slopes leave out spin–orbit coupling, which can change them.", "The remaining notes are on the crystal's structure and ground state.", "r²SCAN can choose the wrong magnetic order, or give one to a crystal that really has none."], "caution": "Some of these results are doubtful; see the notes after them.", "values": {"gap_slope_with_pressure_meV_per_GPa": 14.3, "gap_slope_with_log_volume_eV": -0.26, "least_direct_gap_slope_with_log_volume_eV": -0.96, "log_moment_slope_with_log_volume": -0.01, "hydrostatic_bulk_modulus_GPa": 18.4}, "structure": {"cell": {"a": 5.236, "c": 14.4}, "sites": [["Bi", "3a", 0, 0, 0], ["Mg", "3b", 0, 0, 0.5], ["F", "18f", 0.0157, 0.3696, 0.247]], "relaxed_in": "r²SCAN", "starting_structure": "a calculated one from the Materials Project"}, "ground_state": {"method": "r²SCAN", "program": "dft", "energy_above_hull_meV_per_atom": 69, "band_gap_eV": 0.06, "band_gap_with_spin_orbit_eV": 0.06, "magnetic_order": "ferromagnetic", "kind_of_order_is_decided_in_this_method": false}, "notes_on_the_results": {"notes": ["With 1% less and more volume (steps of 0.01 in ln V), and the shape and atoms relaxed, in the same magnetic order, the pressure changes by +0.21 and −0.16 GPa, which is a bulk modulus of 18.4 GPa. Each 1% of volume changes a by 0.54% and c by −0.08%.", "The r²SCAN gap changes by +2 meV when squeezed and by −3 meV when stretched, so dE/d ln V is −0.26 eV and dE/dP is 14.3 meV per GPa.", "The least direct gap changes by +9 meV when squeezed and by −10 meV when stretched, so its dE/d ln V is −0.96 eV and its dE/dP is 51.9 meV per GPa.", "The integral of the spin density's size, which is 0.14 μB per atom, changes by +0.01% when squeezed and by −0.02% when stretched, so d ln m/d ln V is −0.01. The net moment doesn't change.", "A slope of under 1 eV in the volume is within the method's error, so even its sign is unsure.", "The remaining notes are on the crystal's structure and ground state.", "Learned potentials relaxed some other structures of this formula and put them higher, and DFT didn't calculate them, so one may still be lower.", "The magnetic order is undecided, since a rougher run with opposed spins, which are slight within the atomic spheres, ended near or below parallel spins and wasn't followed up.", "In r²SCAN, a gap as narrow as this crystal's is often half the real one, or less.", "By the formula's charges, its Bi has a partly filled s shell, so in the real crystal those ions may split into two valences, and have no moments. In our tests the lowest forms of BaBiO₃, SrBiO₃ and BiO₂ had two Bi sites and no moments."]}, "run_times": {"this_property": ["r²SCAN relaxation in a fixed cell, 5 runs (8 atoms, 800 k-points, spin-polarised): from 14 s (1 step) to 21 s (4 steps) on 16 vCPUs (AMD EPYC), summing to 86 s.", "r²SCAN single point with band energies, 3 runs (8 atoms, 800 k-points, bands at 352 k-points, spin-polarised): 12 to 26 s each on 16 vCPUs (AMD EPYC), summing to 59 s.", "Together these used 39 vCPU-minutes."]}}